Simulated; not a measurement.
{"formula": "Li6Nd(BO3)3", "space_group": "P2_1/c", "property": "relaxed structure and formation energy", "method": {"name": "r²SCAN", "program": "our DFT code", "known_error": "On compounds of trivalent lanthanides with 4f in the core in our tests, it missed measured volumes by 1.5% and five formation enthalpies by 0.1 eV per atom on average. Its competing phases and elements may have used any of our builds. Put on one zero, their energies agreed within 0.13 meV per atom in nine of ten, but about one magnetic run in fifty ended in another state."}, "notes": ["A learned potential took the relaxation's first steps, and DFT finished it. No distortion of lower symmetry was looked for, except any that an order of spins or orbitals brings, so the crystal may be unstable against one.", "The hull is built from a list of measured and predicted phases of these elements, in the same method. Most of those were relaxed by a learned potential and then loosely by DFT, which in a few left the potential's cell as it was.", "A label such as Li1 counts that element's sites, in the structure's order.", "Our list of phases has no other structure of this formula, so none was compared.", "Nd is calculated as trivalent, with its 4f electrons held in the core, so their moment and levels are left out. Its PAW file is pslibrary's, regenerated with an added f projector that was set by agreement with VASP.", "Holding 4f in the core leaves false steps in formation energy from one lanthanide to the next. In our tests against measurement, and relative to La₂O₃, the sesquioxides in plain r²SCAN are bound too weakly by 0.4 eV for each Pr, 0.25 for Nd and 0.1 for Sm, and too strongly by up to 0.1 for Tb to Er and 0.2 for Tm. Gd's and Lu's, with 4f in the valence, are 0.15 and 0.2 too weak on that scale. The steps are smaller in alloys. The energy above the hull mostly cancels these steps. A frozen 4f shell overstates the lanthanides' contraction. In our r²SCAN tests against measured cells, insulators' volumes were typically 2% too large with Pr or Nd and 1 to 2% too small with Dy to Tm, against 0.5% too large with Y, La or Lu.", "The gap in r²SCAN is usually too narrow, but the 4f levels that are left out, above all Pr's and Tb's, can really lie inside a wide gap, and make the real one narrower still."], "structure": {"cell": {"a": 7.275, "b": 16.527, "c": 6.746, "beta": 105.52}, "sites": [["Li", "4e", 0.0469, 0.0295, 0.1704], ["Li", "4e", 0.0564, 0.7029, 0.0523], ["Li", "4e", 0.1925, 0.5341, 0.0551], ["Li", "4e", 0.2119, 0.2052, 0.8681], ["Li", "4e", 0.3598, 0.0504, 0.9221], ["Li", "4e", 0.4282, 0.0028, 0.3249], ["Nd", "4e", 0.4193, 0.6893, 0.8483], ["B", "4e", 0.0559, 0.6129, 0.6869], ["B", "4e", 0.2097, 0.1183, 0.4963], ["B", "4e", 0.4172, 0.6335, 0.3385], ["O", "4e", 0.0343, 0.086, 0.4112], ["O", "4e", 0.0692, 0.6953, 0.7213], ["O", "4e", 0.1068, 0.0753, 0.9247], ["O", "4e", 0.2183, 0.5668, 0.7704], ["O", "4e", 0.2324, 0.1997, 0.5497], ["O", "4e", 0.3416, 0.6821, 0.1692], ["O", "4e", 0.3738, 0.0713, 0.5366], ["O", "4e", 0.4174, 0.5518, 0.3242], ["O", "4e", 0.4987, 0.172, 0.9759]], "relaxed_in": "r²SCAN", "before_relaxation": {"source": "a calculated one from the Materials Project", "space_group": "P2_1/c", "cell": {"a": 7.255, "b": 16.525, "c": 6.71, "beta": 105.24}, "sites": [["Li", "4e", 0.0479, 0.0292, 0.1706], ["Li", "4e", 0.0563, 0.7031, 0.0522], ["Li", "4e", 0.1942, 0.5347, 0.0561], ["Li", "4e", 0.2109, 0.205, 0.8699], ["Li", "4e", 0.3595, 0.0504, 0.9185], ["Li", "4e", 0.4278, 0.0029, 0.3249], ["Nd", "4e", 0.4203, 0.6893, 0.8476], ["B", "4e", 0.0565, 0.6128, 0.6869], ["B", "4e", 0.2084, 0.1181, 0.4972], ["B", "4e", 0.4183, 0.6337, 0.3386], ["O", "4e", 0.0327, 0.0862, 0.41], ["O", "4e", 0.0703, 0.6955, 0.7208], ["O", "4e", 0.1069, 0.0753, 0.9243], ["O", "4e", 0.2189, 0.5665, 0.7706], ["O", "4e", 0.2316, 0.1996, 0.5506], ["O", "4e", 0.341, 0.6821, 0.1685], ["O", "4e", 0.3729, 0.0707, 0.5398], ["O", "4e", 0.4187, 0.5521, 0.3255], ["O", "4e", 0.4961, 0.1727, 0.9761]]}}, "values": {"formation_energy_eV_per_atom": -2.644, "energy_above_hull_meV_per_atom": 6, "band_gap_eV": 5.17, "gap_is_direct": true, "least_direct_gap_eV": 5.17, "density_g_per_cm3": 3.08, "volume_Å3_per_atom": 10.28, "magnetic_order_without_4f_moments": "none", "dimensions_of_bonding": 3, "is_polar": false, "nearest_neighbours_Å": {"B–O": 1.35, "Li–O": 1.87, "Nd–O": 2.38}, "neighbours": {"Li1": "4 O at 1.90 to 2.07 Å [LiO₄, with angles of 71 to 127°]", "Li2": "5 O at 2.02 to 2.26 Å", "Li3": "6 O (5 at 1.93 to 2.37 and 1 at 2.70 Å) and 5 Li at 2.67 to 2.86 Å", "Li4": "5 O at 1.97 to 2.34 Å [distorted LiO₅ trigonal bipyramid]", "Li5": "5 O (4 at 1.89 to 2.24 and 1 at 2.65 Å) and 5 Li at 2.63 to 2.82 Å", "Li6": "4 O at 1.87 to 1.94 Å [LiO₄, with angles of 93 to 137°]", "Nd": "8 O at 2.38 to 2.58 Å", "B1, B2 and B3": "3 O at 1.35 to 1.39 Å", "O1 and O3": "1 B at 1.36 to 1.37 Å and 4 Li (3 at 1.89 to 2.08 and 1 at 2.34 to 2.37 Å)", "O2": "1 B at 1.38 Å, 3 Li (1 at 1.98, 1 at 2.02 and 1 at 2.26 Å) and 1 Nd at 2.46 Å", "O4 and O5": "1 B at 1.39 Å, 3 Li at 1.87 to 2.19 Å and 1 Nd at 2.45 to 2.47 Å", "O6": "1 B at 1.38 Å, 2 Li at 2.04 and 2.70 Å and 2 Nd at 2.38 and 2.44 Å", "O7": "1 B at 1.39 Å, 4 Li (2 at 1.93 to 1.94, 1 at 2.21 and 1 at 2.65 Å) and 1 Nd at 2.46 Å", "O8": "1 B at 1.35 Å and 4 Li at 1.88 to 2.11 Å", "O9": "1 B at 1.39 Å, 2 Li at 2.09 and 2.24 Å and 2 Nd at 2.43 and 2.58 Å"}, "shortest_distances_of_other_pairs_Å": {"Li–Li": 2.32, "Li–B": 2.34, "Nd–B": 2.87, "Li–Nd": 3.18, "Nd–Nd": 3.92}, "lowest_mixture_of_other_formulas": [{"formula": "Li3BO3", "space_group": "P2_1/c", "share_of_atoms": 0.737, "formation_energy_eV_per_atom": -2.42, "structure_is_from": "the Materials Project"}, {"formula": "NdBO3", "space_group": "Pnma", "share_of_atoms": 0.263, "formation_energy_eV_per_atom": -3.294, "structure_is_from": "the Materials Project"}], "energy_above_that_mixture_meV_per_atom": 6}, "notes_on_the_results": {"notes": ["Through its 4 to 6 O, each Li shares edges with 2 to 6 Li, 0 to 2 Nd and 0 to 2 B, and corners with 3 to 7 Li (Li–O–Li 89 to 171°), 1 to 2 Nd and 2 to 4 B. Through its 8 O, Nd shares edges with 7 Li, 2 Nd and 3 B, and corners with 7 Li and 2 B. Through its 3 O, B1 shares edges with 2 Li and 1 Nd, and corners with 6 Li. Through its 3 O, B2 shares edges with 2 Li and 1 Nd, and corners with 7 Li. Through its 3 O, B3 shares edges with 2 Li and 1 Nd, and corners with 4 Li and 2 Nd.", "The formation energy is relative to bcc Li, double hcp Nd, α-rhombohedral B and O₂ molecules.", "The relaxed crystal is itself among the listed phases, one from the Materials Project, and the Materials Project or the COD lists a sample in its space group.", "No moments survive from a start with parallel spins.", "The band gap is direct, at Γ."]}, "run_times": {"relaxation_and_ground_state": ["The learned potential PET-OMat, first guess at the structure, which DFT may not use (76 atoms): 12 s on 4 vCPUs (AMD EPYC).", "Our DFT code, r²SCAN single point, 2 runs (76 atoms): 21 s (60 k-points) and 23 s (20 k-points, spin-polarised) on 16 vCPUs (AMD EPYC).", "Our DFT code, r²SCAN relaxation (76 atoms, 20 k-points, 6 steps): 20 s on 16 vCPUs (AMD EPYC).", "Our DFT code, r²SCAN single point with band energies, 2 runs (76 atoms, 12 k-points): 13 s (bands at 5 k-points) and 29 s (bands at 46 k-points) on 16 vCPUs (AMD EPYC).", "Together these used 29 vCPU-minutes."]}}